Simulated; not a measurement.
{"formula": "Ta2Cr3Cu", "space_group": "P6_3/mmc", "property": "relaxed structure and formation energy", "method": {"name": "r²SCAN", "program": "dft", "known_error": "On magnetic metals in our tests, it missed measured formation enthalpies by 0.08 eV per atom and volumes by 2% on average. Its competing phases and elements may have used any of our builds. Put on one zero, their energies agreed within 0.13 meV per atom in nine of ten, but about one magnetic run in fifty ended in another state."}, "notes": ["A learned potential took the relaxation's first steps, and DFT finished it. No distortion of lower symmetry was looked for, except any that an order of spins or orbitals brings, so the crystal may be unstable against one.", "The values with spin–orbit coupling rest on a further run, with no atom moved and the spins started along c. All the others leave it out.", "The hull is built from a list of measured and predicted phases of these elements, in the same method. Most of those were relaxed by a learned potential and then loosely by DFT, which in a few left the potential's cell as it was.", "In our tests the cohesive energies of 22 transition metals missed by 0.4 eV per atom on average, and a compound carries its elements' errors in proportion.", "The states at the Fermi level are averaged over about 0.1 eV.", "The formation energy is relative to bcc Ta, antiferromagnetic bcc Cr and fcc Cu.", "Our list of phases has no other structure of this formula, so none was compared.", "The relaxed crystal is itself among the listed phases, one from the Materials Project.", "r²SCAN puts the magnetic metals Cr, Fe and Co too low in energy beside many of their compounds, so one that has been made can seem unstable, most of all where that element is among its competing phases. In our tests, the formation energies of CoSb, Co₂P, Zr₂Co, HfCo₂, FeGe, FeSi and Cr₃Si lay about 0.1 to 0.2 eV per atom above measured ones, but those of Pt's alloys with Cr or Fe (CrPt₃, FePt, FePt₃ and Fe₃Pt) lay about as far below.", "r²SCAN can give a metal moments that are too large, or that the real one lacks, and can choose the wrong order."], "caution": "Some of these results are doubtful; see the notes after them.", "structure": {"cell": {"a": 4.769, "c": 8.295}, "sites": [["Ta", "4f", "1/3", "2/3", 0.0659], ["Cr", "6h", 0.8289, 0.6578, 0.25], ["Cu", "2a", 0, 0, 0]], "relaxed_in": "r²SCAN", "before_relaxation": {"source": "a calculated one from the Materials Project", "space_group": "P6_3/mmc", "cell": {"a": 4.793, "c": 8.323}, "sites": [["Ta", "4f", "1/3", "2/3", 0.0661], ["Cr", "6h", 0.8288, 0.6576, 0.25], ["Cu", "2a", 0, 0, 0]]}}, "values": {"formation_energy_eV_per_atom": 0.111, "energy_above_hull_meV_per_atom": 114, "cohesive_energy_eV_per_atom": 4.93, "band_gap_eV": 0.0, "states_at_fermi_level_per_eV_per_atom": 0.92, "unenhanced_sommerfeld_coefficient_mJ_per_K2_per_mol_of_atoms": 2.16, "density_g_per_cm3": 11.82, "volume_Å3_per_atom": 13.61, "magnetic_order": "ferrimagnetic", "kind_of_order_is_decided_in_this_method": false, "net_moment_μB_per_formula_unit": 0.24, "formation_energy_with_spin_orbit_eV_per_atom": 0.107, "band_gap_with_spin_orbit_eV": 0.0, "states_at_fermi_level_with_spin_orbit_per_eV_per_atom": 0.92, "dimensions_of_bonding": 3, "is_polar": false, "nearest_neighbours_Å": {"Cr–Cr": 2.32, "Cr–Cu": 2.51, "Ta–Cu": 2.81}, "neighbours": {"Ta": "3 Cu at 2.81 Å, 9 Cr (6 at 2.83 and 3 at 2.94 Å) and 4 Ta (3 at 2.96 and 1 at 3.05 Å)", "Cr": "4 Cr (2 at 2.32 and 2 at 2.45 Å), 2 Cu at 2.51 Å and 6 Ta (4 at 2.83 and 2 at 2.94 Å) [icosahedron]", "Cu": "6 Cr at 2.51 Å and 6 Ta at 2.81 Å [icosahedron]"}, "lowest_mixture_of_other_formulas": [{"formula": "Cr", "share_of_atoms": 0.5}, {"formula": "Ta", "space_group": "P-42_1m", "share_of_atoms": 0.333, "formation_energy_eV_per_atom": -0.01, "lies_below_the_elements_reference": true, "structure_is_from": "the Materials Project"}, {"formula": "Cu", "share_of_atoms": 0.167}], "energy_above_that_mixture_meV_per_atom": 114}, "notes_on_the_results": {"notes": ["Another order lies about as low in the rougher runs, and the net moment is small, so the kind of order isn't decided.", "In its magnetic order, a distortion strains the crystal by up to 0.4%, which is averaged out in the structure that is given."]}, "run_times": {"relaxation_and_ground_state": ["The learned potential PET-OMat, first guess at the structure, which DFT may not use (12 atoms): 13 s on 4 vCPUs (AMD EPYC).", "r²SCAN single point, 11 runs (12 atoms): from 12 s (320 k-points, light settings) to 60 s (196 k-points, spin-polarised, light settings) on 4 vCPUs (Intel Xeon), summing to 5.9 min.", "r²SCAN single point, 12 runs (spin-polarised): from 8 s to 96 s (both of those: 12 atoms, 320 k-points, light settings) on 16 vCPUs, summing to 7.3 min.", "r²SCAN relaxation, 10 runs (12 atoms): from 15 s (320 k-points, spin-polarised, 5 steps) to 2.0 min (540 k-points, spin-polarised, 4 steps) on 16 vCPUs, summing to 7.0 min.", "r²SCAN single point, 4 runs (24 atoms, 160 k-points, spin-polarised, light settings): 37 s to 1.8 min each on 16 vCPUs, summing to 3.8 min.", "r²SCAN single point (12 atoms, 75 k-points, spin-polarised): 62 s on 4 vCPUs (Intel Xeon).", "r²SCAN single point with band energies (12 atoms, 540 k-points, bands at 244 k-points, spin-polarised): 73 s on 16 vCPUs (Intel Xeon).", "r²SCAN single point with density of states (12 atoms, 108 k-points, 864-point k-mesh for the density of states, spin-polarised): 10 s on 16 vCPUs (AMD EPYC).", "r²SCAN+SOC single point with density of states (12 atoms, 108 k-points, 864-point k-mesh for the density of states): 97 s on 16 vCPUs (Intel Xeon).", "Together these used 6.1 vCPU-hours."]}}